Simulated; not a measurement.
{"formula": "La4P2SeCl", "space_group": "P2/m", "property": "relaxed structure and formation energy", "method": {"name": "r²SCAN+rVV10", "program": "dft"}, "notes": ["A learned potential took the relaxation's first steps, and DFT finished it. No distortion of lower symmetry was looked for, except any that an order of spins or orbitals brings, so the crystal may be unstable against one.", "The hull is built from a list of measured and predicted phases of these elements, in the same method. Most of those were relaxed by a learned potential and then loosely by DFT, which in a few left the potential's cell as it was.", "The states at the Fermi level are averaged over about 0.1 eV.", "A label such as La1 counts that element's sites, in the structure's order.", "Our list of phases has no other structure of this formula, so none was compared."], "values": {"formation_energy_eV_per_atom": -2.074, "energy_above_hull_meV_per_atom": 0, "cohesive_energy_eV_per_atom": 5.58, "band_gap_eV": 0.0, "states_at_fermi_level_per_eV_per_atom": 0.42, "unenhanced_sommerfeld_coefficient_mJ_per_K2_per_mol_of_atoms": 0.98, "density_g_per_cm3": 5.55, "volume_Å3_per_atom": 27.35, "magnetic_order": "none", "dimensions_of_bonding": 3, "is_polar": false, "nearest_neighbours_Å": {"La–P": 2.9, "La–Se": 3.09, "La–Cl": 3.13}, "neighbours": {"La1": "3 P (1 at 2.91 and 2 at 2.94 Å), 2 Se at 3.09 Å and 1 Cl at 3.13 Å [LaP₃Se₂Cl octahedron, angles 86 to 93°]", "La2": "3 P (2 at 2.90 and 1 at 2.94 Å), 1 Se at 3.10 Å and 2 Cl at 3.13 Å [LaP₃SeCl₂ octahedron, angles 85 to 94°]", "P1": "6 La (4 at 2.90 and 2 at 2.91 Å)", "P2": "6 La at 2.94 Å", "Se": "6 La (4 at 3.09 and 2 at 3.10 Å)", "Cl": "6 La at 3.13 Å"}, "shortest_distances_of_other_pairs_Å": {"La–La": 3.98}, "lowest_mixture_of_other_formulas": [{"formula": "La2PCl", "space_group": "R-3m", "share_of_atoms": 0.5, "formation_energy_eV_per_atom": -2.011, "structure_is_from": "Alexandria"}, {"formula": "La2PSe", "space_group": "R-3m", "share_of_atoms": 0.5, "formation_energy_eV_per_atom": -2.127, "structure_is_from": "Alexandria"}], "energy_above_that_mixture_meV_per_atom": -5}, "structure": {"cell": {"a": 7.323, "b": 4.232, "c": 7.474, "beta": 109.13}, "sites": [["La", "2m", 0.2529, 0, 0.7708], ["La", "2n", 0.2379, 0.5, 0.2254], ["P", "1a", 0, 0, 0], ["P", "1e", 0.5, 0.5, 0], ["Se", "1f", 0, 0.5, 0.5], ["Cl", "1g", 0.5, 0, 0.5]], "relaxed_in": "r²SCAN+rVV10", "before_relaxation": {"source": "a calculated one from the Alexandria database", "space_group": "P2/m", "cell": {"a": 7.341, "b": 4.238, "c": 7.518, "beta": 108.92}, "sites": [["La", "2m", 0.253, 0, 0.7727], ["La", "2n", 0.2363, 0.5, 0.2232], ["P", "1a", 0, 0, 0], ["P", "1e", 0.5, 0.5, 0], ["Se", "1f", 0, 0.5, 0.5], ["Cl", "1g", 0.5, 0, 0.5]]}}, "notes_on_the_results": {"notes": ["Through its 3 P, 2 Se and 1 Cl, La1 shares edges with 12 La, and corners with 6 La (La–P/Se/Cl–La 180°). Through its 3 P, 1 Se and 2 Cl, La2 shares edges with 12 La, and corners with 6 La (La–P/Se/Cl–La 180°).", "The formation energy is relative to double hcp La, black P (measured enthalpies usually start from red P or else from white P, which lies higher), trigonal Se and Cl₂ molecules.", "No lower state came from starting with parallel spins."], "on_the_method": {"known_error": "On compounds with a large volume per atom in our tests, it missed measured formation enthalpies by 0.06 eV per atom and volumes by 1.7% on average. Its competing phases and elements may have used any of our builds. Put on one zero, their energies agreed within 0.13 meV per atom in nine of ten, but about one magnetic run in fifty ended in another state."}}, "run_times": {"relaxation_and_ground_state": ["The learned potential PET-MAD, first guess at the structure, which DFT may not use (8 atoms): 14 s on 4 vCPUs (Intel Xeon).", "r²SCAN+rVV10 single point, 2 runs (8 atoms): 13 s (144 k-points, light settings) and 19 s (48 k-points, spin-polarised) on 4 vCPUs (Intel Xeon).", "r²SCAN+rVV10 single point, 3 runs (8 atoms): from 10 s (144 k-points, spin-polarised, light settings) to 13 s (384 k-points) on 16 vCPUs (Intel Xeon), summing to 35 s.", "r²SCAN+rVV10 relaxation (8 atoms, 168 k-points, 5 steps): 16 s on 16 vCPUs (Intel Xeon).", "r²SCAN+rVV10 single point with band energies (8 atoms, 224 k-points, bands at 311 k-points): 17 s on 16 vCPUs (Intel Xeon).", "Together these used 21 vCPU-minutes."]}}